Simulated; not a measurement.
{"formula": "HgSn3SbP", "space_group": "P2_1/m", "property": "electric field gradients and quadrupole couplings", "method": {"name": "r²SCAN+rVV10", "program": "dft", "known_error": "These runs use's own PAW data, which differ from the ground state's."}, "notes": ["The gradients are for atoms at rest. Vzz is the tensor's principal value of largest size. A coupling is the size of eQVzz/h, for the isotope's tabulated quadrupole moment Q (Stone, IAEA, INDC(NDS)-0833, 2021). A site's number counts its element's sites in the structure's order.", "Spin–orbit coupling is left out, which can move the gradients at and beside Hg, Sn and Sb. In our tests it moved some heavy elements' by next to nothing, and Bi's in Bi₂Se₃ by over half.", "We haven't compared a gradient at Hg with measurement, so the known error doesn't cover it."], "caution": "Some of these results are doubtful; see the notes after them.", "structure": {"cell": {"a": 7.206, "b": 4.022, "c": 11.468, "beta": 102.54}, "sites": [["Hg", "2e", 0.1435, 0.25, 0.179], ["Sn", "2e", 0.0674, 0.25, 0.6812], ["Sn", "2e", 0.546, 0.25, 0.6796], ["Sn", "2e", 0.7359, 0.25, 0.0147], ["Sb", "2e", 0.7364, 0.25, 0.4455], ["P", "2e", 0.3799, 0.25, 0.8709]], "relaxed_in": "r²SCAN+rVV10", "starting_structure": "a calculated one from the Alexandria database"}, "values": {"sites": {"Hg": {"Vzz_1e21_V_per_m2": -4.08, "asymmetry": 0.45, "Vzz_axis": "at 13° to its shortest bond (to Sn)", "isotope": "201Hg", "quadrupole_coupling_size_MHz": 38.2, "highest_NQR_line_MHz": 19.7}, "Sn1": {"Vzz_1e21_V_per_m2": 5.23, "asymmetry": 0.98}, "Sn2": {"Vzz_1e21_V_per_m2": 3.99, "asymmetry": 0.36}, "Sn3": {"Vzz_1e21_V_per_m2": 8.73, "asymmetry": 0.98}, "Sb": {"Vzz_1e21_V_per_m2": 1.14, "asymmetry": 0.11, "isotope": "121Sb", "quadrupole_coupling_size_MHz": 15.0, "highest_NQR_line_MHz": 4.5}, "P": {"Vzz_1e21_V_per_m2": 1.35, "asymmetry": 0.62}}}, "ground_state": {"method": "r²SCAN+rVV10", "program": "dft", "energy_above_hull_meV_per_atom": 83, "magnetic_order": "none"}, "notes_on_the_results": {"notes": ["At Hg, a coarser mesh of k-points changes the gradient by 14%.", "At Sn1, Sn2, Sn3, Sb and P, a coarser mesh of k-points may change the gradient by up to a quarter, or by 0.04 × 10²¹ V/m² where it is small.", "Where the asymmetry is near 1, Vzz's sign and axis say little."]}, "run_times": {"this_property": ["r²SCAN+rVV10 single point with electric field gradients (12 atoms, 594 k-points): 35 s on 16 vCPUs (Intel Xeon).", "r²SCAN+rVV10 single point with electric field gradients on a coarser k-mesh as a check (12 atoms, 294 k-points): 49 s on 4 vCPUs (Intel Xeon).", "Together these used 13 vCPU-minutes."]}}